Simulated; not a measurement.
{"formula": "YSc2Te4", "space_group": "Cmcm", "property": "relaxed structure and formation energy", "method": {"name": "r²SCAN+rVV10", "program": "dft", "known_error": "On compounds with a large volume per atom in our tests, it missed measured formation enthalpies by 0.06 eV per atom and volumes by 1.7% on average. Its competing phases and elements may have used any of our builds. Put on one zero, their energies agreed within 0.13 meV per atom in nine of ten, but about one magnetic run in fifty ended in another state."}, "notes": ["A learned potential took the relaxation's first steps, and DFT finished it. No distortion of lower symmetry was looked for, except any that an order of spins or orbitals brings, so the crystal may be unstable against one.", "The values with spin–orbit coupling rest on a further run, with no atom moved and the spins started along c. All the others leave it out.", "The hull is built from a list of measured and predicted phases of these elements, in the same method. Most of those were relaxed by a learned potential and then loosely by DFT, which in a few left the potential's cell as it was.", "In our tests the cohesive energies of 22 transition metals missed by 0.4 eV per atom on average, and a compound carries its elements' errors in proportion.", "The states at the Fermi level are averaged over about 0.1 eV.", "A label such as Te1 counts that element's sites, in the structure's order.", "The formation energy is relative to hcp Y (ferromagnetic in r²SCAN+rVV10, unlike the real metal; the moments lower that metal by about 40 meV per Y atom), hcp Sc (ferromagnetic in r²SCAN+rVV10, unlike the real metal; the moments lower that metal by about 40 meV per Sc atom) and trigonal Te."], "caution": "Some of these results are doubtful; see the notes after them.", "values": {"formation_energy_eV_per_atom": -1.476, "energy_above_hull_meV_per_atom": 57, "cohesive_energy_eV_per_atom": 4.73, "band_gap_eV": 0.0, "states_at_fermi_level_per_eV_per_atom": 0.54, "unenhanced_sommerfeld_coefficient_mJ_per_K2_per_mol_of_atoms": 1.27, "density_g_per_cm3": 5.66, "volume_Å3_per_atom": 28.87, "magnetic_order": "ferromagnetic", "kind_of_order_is_decided_in_this_method": false, "net_moment_μB_per_formula_unit": 0.24, "formation_energy_with_spin_orbit_eV_per_atom": -1.466, "band_gap_with_spin_orbit_eV": 0.0, "dimensions_of_bonding": 3, "is_polar": false, "nearest_neighbours_Å": {"Sc–Te": 2.87, "Y–Te": 3.07}, "neighbours": {"Y": "8 Te (2 at 3.07, 4 at 3.12 and 2 at 3.98 Å) [1 more Te at 4.55 Å]", "Sc": "6 Te at 2.87 to 2.96 Å [ScTe₆ octahedron, angles 86 to 93°]", "Te1": "4 Sc at 2.87 Å and 2 Y at 3.98 Å", "Te2": "2 Sc at 2.90 Å and 2 Y at 3.07 Å", "Te3": "3 Sc (1 at 2.95 and 2 at 2.96 Å) and 2 Y at 3.12 Å"}, "shortest_distances_of_other_pairs_Å": {"Sc–Sc": 3.99}, "lowest_mixture_of_other_formulas": [{"formula": "Sc5Te6", "space_group": "P-3m1", "share_of_atoms": 0.393, "formation_energy_eV_per_atom": -1.443, "structure_is_by_analogy": true}, {"formula": "Y2Te3", "space_group": "Fddd", "share_of_atoms": 0.357, "formation_energy_eV_per_atom": -1.685, "structure_is_from": "the Materials Project"}, {"formula": "Sc3Te4", "space_group": "Pbam", "share_of_atoms": 0.25, "formation_energy_eV_per_atom": -1.455, "structure_is_by_analogy": true}], "energy_above_that_mixture_meV_per_atom": 57}, "structure": {"cell": {"a": 4.125, "b": 13.645, "c": 14.361}, "sites": [["Y", "4c", 0, 0.1254, 0.25], ["Sc", "8f", 0, 0.3712, 0.066], ["Te", "4a", 0, 0, 0], ["Te", "4c", 0, 0.4586, 0.25], ["Te", "8f", 0, 0.2741, 0.6177]], "relaxed_in": "r²SCAN+rVV10", "before_relaxation": {"source": "a calculated one from the Alexandria database", "space_group": "Cmcm", "cell": {"a": 4.144, "b": 13.717, "c": 14.472}, "sites": [["Y", "4c", 0, 0.1264, 0.25], ["Sc", "8f", 0, 0.3714, 0.0664], ["Te", "4a", 0, 0, 0], ["Te", "4c", 0, 0.4595, 0.25], ["Te", "8f", 0, 0.2743, 0.6174]]}}, "notes_on_the_results": {"notes": ["Through its 8 Te, Y shares faces with 2 Y, edges with 10 Sc, and corners with 2 Y and 4 Sc. Through its 6 Te, Sc shares edges with 5 Y and 5 Sc, and corners with 2 Y and 3 Sc (Sc–Te–Sc 131 to 180°).", "Another structure of this formula, one from Alexandria in space group C2/m, lies 30 meV per atom below the crystal. That structure has a formation energy of −1.506 eV per atom and 30.4 Å³ per atom, and is listed with 7 atoms in its primitive cell. On its own mesh of k-points, that structure's gap is zero in r²SCAN+rVV10.", "The magnetic order is undecided, since the lowest states are too close to rank with confidence. DFT often gives a metal weak moments that the real one lacks, so this one's may not be real.", "Its states at the Fermi level have no value with spin–orbit coupling, since the ground state and the further runs with it and without it don't all have the same net moment, which may or may not be the coupling's doing."]}, "run_times": {"relaxation_and_ground_state": ["The learned potential PET-MAD, first guess at the structure, which DFT may not use (14 atoms): 19 s on 4 vCPUs (AMD EPYC).", "r²SCAN+rVV10 single point, 3 runs (14 atoms): from 19 s (96 k-points, light settings) to 33 s (24 k-points, spin-polarised) on 4 vCPUs (Intel Xeon), summing to 83 s.", "r²SCAN+rVV10 single point, 10 runs: from 11 s (14 atoms, 80 k-points, spin-polarised, light settings) to 75 s (28 atoms, 48 k-points, spin-polarised, light settings) on 16 vCPUs (Intel Xeon), summing to 4.7 min.", "r²SCAN+rVV10 relaxation (14 atoms, 96 k-points, 5 steps): 25 s on 16 vCPUs (Intel Xeon).", "r²SCAN+rVV10 single point with band energies (14 atoms, 240 k-points, bands at 130 k-points, spin-polarised): 64 s on 16 vCPUs (Intel Xeon).", "r²SCAN+rVV10 single point with density of states, 2 runs (14 atoms, 54 k-points, 432-point k-mesh for the density of states, spin-polarised): 28 to 38 s each on 16 vCPUs (Intel Xeon).", "r²SCAN+rVV10+SOC single point with density of states (14 atoms, 54 k-points, 432-point k-mesh for the density of states): 3.0 min on 16 vCPUs (Intel Xeon).", "Together these used 2.8 vCPU-hours."]}}